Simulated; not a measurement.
{"formula": "Pb(OH)Cl", "space_group": "C2/m", "property": "self-trapping of a carrier as a small polaron", "of": {"carrier": "electron"}, "method": {"name": "r²SCAN+rVV10 supercell at one k-point, searched from several distortions in PBEsol, with the carrier's self-interaction avoided by taking its energy from an orbital of the distorted, neutral cell and its forces from a run with a twentieth of it, and corrected for the cell's size", "program": "VASP 6.6.1, with our DFT code for the permittivities, and pydefect 0.10.1 for the correction", "known_error": "In 34 cases in oxides and halides, of which only three were free holes, it agreed with measurement on whether a carrier traps itself."}, "notes": ["A starting distortion around a single atom was calculated for Pb, and for no other element.", "The values leave out spin–orbit coupling.", "The remaining notes are on the crystal's structure and ground state.", "The gap in r²SCAN+rVV10 is typically 20 to 30% too narrow, by our tests.", "With spin–orbit coupling a gap in r²SCAN+rVV10 is usually too narrow, so it needn't be nearer the real one than the gap without."], "values": {"trapping_energy_eV": 0.0}, "structure": {"cell": {"a": 10.811, "b": 3.996, "c": 7.202, "beta": 117.46}, "sites": [["Pb", "4i", 0.1716, 0, 0.2379], ["O", "4i", 0.2002, 0, 0.5875], ["H", "4i", 0.1177, 0, 0.6078], ["Cl", "4i", 0.4334, 0, 0.1928]], "relaxed_in": "r²SCAN+rVV10", "starting_structure": "a measured one from the Crystallography Open Database"}, "ground_state": {"method": "r²SCAN+rVV10", "program": "our DFT code", "energy_above_hull_meV_per_atom": 0, "magnetic_order": "none"}, "repeats": [{"of": "the study of self-trapping", "report": ["Our DFT code checked the electron's lowest localised state with r²SCAN+rVV10, on VASP's structures and with its own PAW files. It didn't repeat the search or the permittivities. Its orbitals weren't examined, so only VASP's show that the electron is localised, and on which atoms. With VASP's values in brackets, the electron costs 0.23 eV more than a free one (0.23). Its hopping barrier is 0.00 eV (0.00), since a free electron needn't hop.", "Our DFT code only recomputed the energies on VASP's structures."], "run_times": {"this_calculation": ["Our DFT code, r²SCAN+rVV10 single point, 2 runs (64 atoms, 1 k-point): 26 to 31 s each on 4 vCPUs (Intel Xeon).", "Our DFT code, r²SCAN+rVV10 single point with band energies (8 atoms, 144 k-points, bands at 18 k-points): 10 s on 4 vCPUs (Intel Xeon).", "pydefect, finite-size charge corrections: 2 s on 4 vCPUs (Intel Xeon).", "Together these used 4.6 vCPU-minutes."]}}], "notes_on_the_results": {"notes": ["The supercell has 64 atoms, and its images lie 10.8 Å apart. In that cell, at one mean-value k-point, away from Γ, VASP relaxed three starting distortions with PBEsol, and then with r²SCAN+rVV10 the lowest that stayed localised and the likeliest that didn't. In r²SCAN+rVV10, at that k-point, the undistorted cell's lowest empty orbital is 68% on Pb, 19% on Cl and 13% on O, counting only what lies within spheres about the atoms, which would miss much of it if it is s-like.", "No self-trapped electron was found. Held on a pair of Pb that were 3.70 Å apart, it costs 0.23 eV more than a free electron at the conduction-band bottom, and is on the verge of spreading out. So the trapping energy is given as 0. A large polaron, wider than the cell, isn't ruled out."]}, "run_times": {"this_property": ["Our DFT code, r²SCAN single point, 2 runs (8 atoms): 6 s (72 k-points) and 9 s (288 k-points) on 4 vCPUs (AMD EPYC).", "Our DFT code, r²SCAN single point with band energies, 3 runs (8 atoms, 72 k-points): from 7 s (bands at 29 k-points) to 11 s (bands at 150 k-points) on 4 vCPUs (AMD EPYC), summing to 25 s.", "Our DFT code, r²SCAN DFPT Γ-point phonons, permittivity and Born charges with their ground state (8 atoms, 72 k-points, further k-points of its own for the field's response): 15 s on 16 vCPUs (AMD EPYC).", "Our DFT code, r²SCAN DFPT Γ-point phonons with their ground state (8 atoms, 288 k-points): 18 s on 16 vCPUs (AMD EPYC).", "pydefect, finite-size charge corrections, 3 runs: 3 to 4 s each on 4 vCPUs (AMD EPYC), summing to 10 s."]}}